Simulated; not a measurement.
{"material": "CuAu(101) on LaInO₃(100) (orthorhombic perovskite structure)", "family": "metal films on oxides and halides", "design": {"metal": "CuAu(101)", "substrate": "LaInO3(100)"}, "interface": "CuAu(101) on LaInO₃(100) (orthorhombic perovskite structure)", "metal_structure": "L1₀", "model": "A clean film on a clean face, at 0 K. It is strained to a common cell with at least six of its atoms to a layer, and never to a smaller one or a multiple of that, even where the two lattices match, so it usually meets the face at many different sites. The work of adhesion is the work to part them, or twice the metal's surface energy if that is less. The contact angle follows from it by the Young–Dupré equation.", "method": "r²SCAN+rVV10 with PAW at 450 eV, in the DFT code. The learned potential PET-MAD searched for the face's reconstruction and the film's placing, and DFT relaxed the lowest that it found, with the ceramic's lower half held and the film's outer layers rigid. There is no dipole correction. Each material's crystal and surface energy, and an insulator's band edges, were calculated once beforehand, and aren't among this design's timed runs.", "check_against_measurements": {"summary": "The work of adhesion was compared with published wetting, mostly read at second hand (Harding 1970, Ogino 1973, Li 1992, Gladkikh 2015, and others). Nearly all is of liquid drops, whose works were divided by 0.78, the median ratio of the liquids' measured tensions to the calculated surface energies. On 46 pairs, changes were 0.73 J/m² off, against 0.84 for predicting none, but changes of substrate alone were no better than predicting none, and Fe, Co and Ni on silica came out about 1 J/m² too low. So the least change is supported only for a change of metal. A single contact angle, fitted to all pairs, does better, at 0.60. Pairs that reacted in the laboratory were left out, though some are allowed here, such as Ti on MgO. The angle was not scored, and the height and the barrier are unchecked. Three pairs that were found later, on Y₂O₃ and BaTiO₃, were missed by 0.4 to 0.6 J/m², and leave those figures nearly as they are. Only 16 of the listed crystals were compared, so the rest are unchecked, as are films of Sb, Bi and compounds.", "properties": {"work of adhesion": {"bar": "missed, with an error in a change of 0.73 J/m² where at most 0.45 was allowed, and 73% of signs right where 80% were needed", "least_change_taken_as_resolved": "0.8 J/m²"}}, "failed": {"a work of adhesion's change between two substrates": "an error in a change of 0.68 J/m², against a bar of 0.45 and 0.60 for predicting no change"}}, "warnings": ["The film is perfectly ordered, and none of its elements is let gather at a face. Its contact angle is only formal."], "work_of_adhesion_J_per_m2": 1.19, "work_to_part_J_per_m2": 1.19, "work_to_part_before_sides_relax_J_per_m2": 1.57, "work_to_part_by_PET_MAD_J_per_m2": 0.73, "given_back_as_sides_relax_J_per_m2": {"film": 0.12, "ceramic": 0.27}, "contact_angle_degrees": 99, "metal_surface_energy_J_per_m2": 1.41, "ceramic_surface_energy_mean_of_both_faces_J_per_m2": 1.37, "first_layer_above_highest_ceramic_atom_angstrom": 1.69, "first_layer_to_nearest_ceramic_atom": {"Au–O": {"least_angstrom": 2.21, "mean_angstrom": 2.84, "film_atoms": 7, "film_atoms_near_the_least": 2, "near_means_within_angstrom": 0.35}, "Au–La": {"least_angstrom": 3.39, "mean_angstrom": 3.6, "film_atoms": 7, "film_atoms_near_the_least": 6, "near_means_within_angstrom": 0.35}, "Au–In": {"least_angstrom": 2.93, "mean_angstrom": 3.45, "film_atoms": 7, "film_atoms_near_the_least": 3, "near_means_within_angstrom": 0.35}, "Cu–O": {"least_angstrom": 1.92, "mean_angstrom": 2.56, "film_atoms": 7, "film_atoms_near_the_least": 4, "near_means_within_angstrom": 0.35}, "Cu–La": {"least_angstrom": 3.03, "mean_angstrom": 3.54, "film_atoms": 7, "film_atoms_near_the_least": 2, "near_means_within_angstrom": 0.35}, "Cu–In": {"least_angstrom": 3.01, "mean_angstrom": 3.42, "film_atoms": 7, "film_atoms_near_the_least": 4, "near_means_within_angstrom": 0.35}}, "in_the_top_angstrom_of_a_cell_of_the_bare_face": "3 O, 1 La and 2 In", "area_angstrom2": 94.0, "film_principal_strains": [0.068, -0.0259], "angle_as_laid_between_film_shortest_in_plane_bond_and_face_shortest_repeat_degrees": 0.0, "k_mesh": [5, 2, 1], "electron_barrier_with_HSE06_edges_eV": 1.49, "ceramic_HSE06_gap_on_its_mesh_eV": 4.39, "barrier_range_over_the_middle_atoms_eV": 0.28, "barrier_definition": "The bulk's HSE06 conduction edge, lined up on the electrostatic potential at the slab's middle atoms, less the slab's r²SCAN+rVV10 Fermi level. The range is the span of those atoms' line-ups. That span is between single sites of a thin, relaxed slab, and isn't the mean's error. In 173 test designs the innermost atoms alone moved the mean by at most about 0.25 eV.", "bulk_HSE06_and_r2SCAN_edges_seconds_on_16_CPUs": 162, "crystals": ["LaInO₃ is indexed in Pnma, with a = 5.934 Å, b = 8.219 Å, c = 5.718 Å, as DFT relaxed it. It started from the Crystallography Open Database's entry 2013696, which PET-MAD relaxed first.", "CuAu is indexed in P4/mmm, with a = 2.845 Å, c = 3.533 Å, as DFT relaxed it. It started from the Crystallography Open Database's entry 9004223, which PET-MAD relaxed first."], "structure_relaxed_by_PET_MAD": {"cell_angstrom": [[0.0, 5.718, 0.0], [-16.438, 0.0, 0.0], [0.0, 0.0, 30.315]], "elements": ["O", "O", "O", "O", "La", "La", "O", "O", "In", "In", "In", "In", "O", "O", "La", "La", "O", "O", "O", "O", "O", "O", "O", "O", "La", "La", "O", "O", "In", "In", "In", "In", "O", "O", "La", "La", "O", "O", "O", "O", "O", "O", "O", "O", "La", "La", "O", "O", "In", "In", "In", "In", "O", "O", "La", "La", "O", "O", "O", "O", "O", "O", "O", "O", "La", "La", "O", "O", "In", "In", "In", "In", "O", "O", "La", "La", "O", "O", "O", "O", "Cu", "Cu", "Cu", "Cu", "Cu", "Cu", "Cu", "Au", "Au", "Au", "Au", "Au", "Au", "Au", "Cu", "Cu", "Cu", "Cu", "Cu", "Cu", "Cu", "Au", "Au", "Au", "Au", "Au", "Au", "Au", "Cu", "Cu", "Cu", "Cu", "Cu", "Cu", "Cu", "Au", "Au", "Au", "Au", "Au", "Au", "Au", "Cu", "Cu", "Cu", "Cu", "Cu", "Cu", "Cu", "Au", "Au", "Au", "Au", "Au", "Au", "Au"], "positions_angstrom": [[-4.254, 1.949, 5.5], [-12.473, 1.949, 5.5], [-8.079, 1.949, 5.5], [-16.298, 1.949, 5.5], [-2.056, 2.728, 6.146], [-10.276, 2.728, 6.146], [-6.166, 5.07, 6.036], [-14.385, 5.07, 6.036], [-16.324, 0.088, 6.436], [-8.105, 0.088, 6.436], [-4.227, 0.088, 6.436], [-12.446, 0.088, 6.436], [-2.057, 0.398, 6.503], [-10.276, 0.398, 6.503], [-6.167, 2.8, 6.546], [-14.386, 2.8, 6.546], [-3.632, 4.03, 7.494], [-11.851, 4.03, 7.494], [-0.48, 4.03, 7.493], [-8.699, 4.03, 7.493], [-4.57, 1.062, 8.282], [-12.79, 1.062, 8.282], [-7.757, 1.064, 8.28], [-15.976, 1.064, 8.28], [-2.056, 5.594, 8.975], [-10.276, 5.594, 8.975], [-6.165, 3.534, 9.017], [-14.384, 3.534, 9.017], [-16.404, 2.884, 9.302], [-8.184, 2.884, 9.302], [-4.146, 2.883, 9.303], [-12.365, 2.883, 9.303], [-2.055, 2.26, 9.425], [-10.274, 2.26, 9.425], [-6.165, 0.092, 9.75], [-14.384, 0.092, 9.75], [-3.622, 4.599, 10.513], [-11.841, 4.599, 10.513], [-0.487, 4.599, 10.513], [-8.706, 4.599, 10.513], [-4.581, 1.761, 11.138], [-12.81, 1.75, 11.139], [-7.755, 1.765, 11.157], [-15.987, 1.766, 11.159], [-2.044, 2.975, 11.918], [-10.274, 2.96, 11.955], [-6.162, 5.128, 12.166], [-14.404, 5.116, 12.164], [-0.029, 0.01, 12.331], [-8.243, 0.014, 12.324], [-4.079, 0.028, 12.319], [-12.315, 0.014, 12.328], [-2.055, 0.684, 12.597], [-10.276, 0.654, 12.587], [-6.16, 2.762, 12.653], [-14.382, 2.752, 12.677], [-3.606, 3.97, 13.433], [-11.877, 3.925, 13.394], [-0.522, 3.956, 13.493], [-8.708, 3.994, 13.521], [-4.579, 1.22, 14.106], [-12.861, 1.184, 14.104], [-7.753, 1.143, 14.161], [-16.04, 1.149, 14.172], [-2.026, 5.692, 14.982], [-10.216, 5.645, 14.98], [-6.165, 3.427, 14.977], [-14.396, 3.383, 15.026], [-0.066, 2.876, 15.368], [-8.248, 2.869, 15.368], [-4.078, 2.964, 15.301], [-12.271, 2.896, 15.291], [-2.132, 2.3, 15.815], [-10.274, 2.228, 15.435], [-6.118, 5.704, 15.468], [-14.394, 5.67, 15.511], [-3.911, 4.934, 16.123], [-12.116, 4.865, 16.039], [-0.201, 4.804, 16.216], [-8.42, 4.716, 16.466], [-7.28, 5.284, 18.214], [-21.189, 6.967, 18.22], [-9.41, 9.545, 18.138], [-14.15, 6.338, 18.419], [-11.911, 7.837, 18.198], [-16.464, 4.656, 18.134], [-18.9, 8.309, 17.951], [-9.566, 6.745, 18.228], [-7.106, 7.977, 18.044], [-11.833, 4.981, 18.272], [-16.436, 7.426, 18.08], [-14.151, 9.011, 18.218], [-18.89, 5.608, 18.366], [-21.244, 3.923, 18.242], [-8.067, 7.021, 20.405], [-22.174, 8.596, 20.38], [-10.377, 5.389, 20.381], [-15.141, 7.863, 20.426], [-12.767, 9.516, 20.421], [-17.418, 6.271, 20.379], [-19.86, 4.542, 20.47], [-8.031, 4.098, 20.42], [-22.179, 5.765, 20.348], [-10.408, 8.33, 20.376], [-15.138, 4.959, 20.404], [-12.71, 6.623, 20.49], [-17.496, 9.089, 20.274], [-19.786, 7.441, 20.399], [-6.608, 4.585, 22.599], [-20.698, 6.218, 22.599], [-8.957, 8.669, 22.599], [-13.653, 5.402, 22.599], [-11.305, 7.035, 22.599], [-16.002, 9.486, 22.599], [-18.35, 7.852, 22.599], [-8.957, 5.81, 22.599], [-6.608, 7.444, 22.599], [-11.305, 4.176, 22.599], [-16.002, 6.627, 22.599], [-13.653, 8.26, 22.599], [-18.35, 4.993, 22.599], [-20.698, 9.077, 22.599], [-7.532, 6.192, 24.815], [-21.622, 7.825, 24.815], [-9.88, 4.558, 24.815], [-14.577, 7.008, 24.815], [-12.229, 8.642, 24.815], [-16.926, 5.375, 24.815], [-19.274, 9.459, 24.815], [-7.532, 9.05, 24.815], [-21.622, 4.966, 24.815], [-9.881, 7.417, 24.815], [-14.577, 4.15, 24.815], [-12.229, 5.783, 24.815], [-16.926, 8.234, 24.815], [-19.274, 6.6, 24.815]]}, "structure_relaxed_by_DFT": {"cell_angstrom": [[0.0, 5.718, 0.0], [-16.438, 0.0, 0.0], [0.0, 0.0, 30.315]], "elements": ["O", "O", "O", "O", "La", "La", "O", "O", "In", "In", "In", "In", "O", "O", "La", "La", "O", "O", "O", "O", "O", "O", "O", "O", "La", "La", "O", "O", "In", "In", "In", "In", "O", "O", "La", "La", "O", "O", "O", "O", "O", "O", "O", "O", "La", "La", "O", "O", "In", "In", "In", "In", "O", "O", "La", "La", "O", "O", "O", "O", "O", "O", "O", "O", "La", "La", "O", "O", "In", "In", "In", "In", "O", "O", "La", "La", "O", "O", "O", "O", "Cu", "Cu", "Cu", "Cu", "Cu", "Cu", "Cu", "Au", "Au", "Au", "Au", "Au", "Au", "Au", "Cu", "Cu", "Cu", "Cu", "Cu", "Cu", "Cu", "Au", "Au", "Au", "Au", "Au", "Au", "Au", "Cu", "Cu", "Cu", "Cu", "Cu", "Cu", "Cu", "Au", "Au", "Au", "Au", "Au", "Au", "Au", "Cu", "Cu", "Cu", "Cu", "Cu", "Cu", "Cu", "Au", "Au", "Au", "Au", "Au", "Au", "Au"], "positions_angstrom": [[-4.254, 1.949, 5.5], [-12.473, 1.949, 5.5], [-8.079, 1.949, 5.5], [-16.298, 1.949, 5.5], [-2.056, 2.728, 6.146], [-10.276, 2.728, 6.146], [-6.166, 5.07, 6.036], [-14.385, 5.07, 6.036], [-16.324, 0.088, 6.436], [-8.105, 0.088, 6.436], [-4.227, 0.088, 6.436], [-12.446, 0.088, 6.436], [-2.057, 0.398, 6.503], [-10.276, 0.398, 6.503], [-6.167, 2.8, 6.546], [-14.386, 2.8, 6.546], [-3.632, 4.03, 7.494], [-11.851, 4.03, 7.494], [-0.48, 4.03, 7.493], [-8.699, 4.03, 7.493], [-4.57, 1.062, 8.282], [-12.79, 1.062, 8.282], [-7.757, 1.064, 8.28], [-15.976, 1.064, 8.28], [-2.056, 5.594, 8.975], [-10.276, 5.594, 8.975], [-6.165, 3.534, 9.017], [-14.384, 3.534, 9.017], [-16.404, 2.884, 9.302], [-8.184, 2.884, 9.302], [-4.146, 2.883, 9.303], [-12.365, 2.883, 9.303], [-2.055, 2.26, 9.425], [-10.274, 2.26, 9.425], [-6.165, 0.092, 9.75], [-14.384, 0.092, 9.75], [-3.622, 4.599, 10.513], [-11.841, 4.599, 10.513], [-0.487, 4.599, 10.513], [-8.706, 4.599, 10.513], [-4.579, 1.762, 11.138], [-12.807, 1.757, 11.139], [-7.76, 1.765, 11.154], [-15.995, 1.764, 11.156], [-2.046, 2.977, 11.923], [-10.278, 2.964, 11.961], [-6.161, 5.143, 12.192], [-14.402, 5.128, 12.179], [-0.038, 0.012, 12.329], [-8.253, 0.015, 12.315], [-4.072, 0.031, 12.317], [-12.311, 0.02, 12.322], [-2.058, 0.695, 12.613], [-10.278, 0.664, 12.58], [-6.172, 2.773, 12.633], [-14.392, 2.763, 12.656], [-3.603, 3.99, 13.452], [-11.856, 3.957, 13.418], [-0.519, 3.965, 13.489], [-8.707, 4.008, 13.53], [-4.579, 1.231, 14.099], [-12.857, 1.202, 14.086], [-7.77, 1.16, 14.138], [-16.036, 1.167, 14.15], [-2.042, 5.69, 14.996], [-10.225, 5.646, 14.972], [-6.178, 3.409, 14.975], [-14.396, 3.383, 15.022], [-0.063, 2.885, 15.362], [-8.255, 2.87, 15.381], [-4.094, 2.964, 15.304], [-12.278, 2.903, 15.297], [-2.132, 2.324, 15.796], [-10.282, 2.234, 15.449], [-6.136, 5.701, 15.377], [-14.398, 5.69, 15.444], [-3.945, 4.945, 16.129], [-12.123, 4.885, 16.044], [-0.201, 4.821, 16.2], [-8.423, 4.734, 16.471], [-7.328, 5.306, 18.172], [-21.185, 7.002, 18.175], [-9.462, 9.573, 18.105], [-14.187, 6.402, 18.384], [-11.939, 7.86, 18.186], [-16.439, 4.739, 18.104], [-18.965, 8.268, 17.867], [-9.589, 6.77, 18.194], [-7.118, 7.977, 18.025], [-11.873, 5.039, 18.233], [-16.474, 7.464, 18.057], [-14.171, 9.04, 18.181], [-18.886, 5.603, 18.363], [-21.278, 3.959, 18.224], [-8.097, 7.043, 20.365], [-22.185, 8.6, 20.346], [-10.372, 5.4, 20.325], [-15.172, 7.894, 20.392], [-12.782, 9.53, 20.371], [-17.408, 6.331, 20.351], [-19.906, 4.578, 20.44], [-8.041, 4.096, 20.357], [-22.211, 5.778, 20.274], [-10.43, 8.349, 20.314], [-15.138, 4.966, 20.35], [-12.712, 6.624, 20.431], [-17.537, 9.141, 20.184], [-19.793, 7.461, 20.335], [-6.585, 4.549, 22.511], [-20.675, 6.182, 22.511], [-8.934, 8.633, 22.511], [-13.63, 5.365, 22.511], [-11.282, 6.999, 22.511], [-15.979, 9.45, 22.511], [-18.327, 7.816, 22.511], [-8.934, 5.774, 22.511], [-6.585, 7.407, 22.511], [-11.282, 4.14, 22.511], [-15.979, 6.591, 22.511], [-13.63, 8.224, 22.511], [-18.327, 4.957, 22.511], [-20.675, 9.041, 22.511], [-7.509, 6.155, 24.727], [-21.599, 7.789, 24.727], [-9.858, 4.522, 24.727], [-14.554, 6.972, 24.727], [-12.206, 8.606, 24.727], [-16.902, 5.339, 24.727], [-19.251, 9.423, 24.727], [-7.509, 9.014, 24.727], [-21.599, 4.93, 24.727], [-9.858, 7.381, 24.727], [-14.554, 4.113, 24.727], [-12.206, 5.747, 24.727], [-16.902, 8.197, 24.727], [-19.251, 6.564, 24.727]]}, "notes_on_the_results": {"warnings": ["The ceramic's top, from which the height is taken, is at its highest O, and 0.33 Å above the bare face's. Of the atoms in its outer 1 Å, 2 of 6 O have risen by 0.19 to 0.33 Å, 2 of 4 In have risen by 0.15 to 0.17 Å, 1 of 6 O has sunk by 0.16 Å and 1 of 2 La has sunk by 0.13 Å. The rest have kept their heights within 0.1 Å."]}, "run_times": ["search of a film's placings with PET-MAD (136 atoms): 80 s on 16 vCPUs (AMD EPYC).", "r²SCAN+rVV10 relaxation of a slab, 5 runs (56 to 136 atoms): 52 to 741 s each on 16 vCPUs (AMD EPYC, Intel Xeon).", "r²SCAN+rVV10 levels of a slab (136 atoms): 178 s on 16 vCPUs (AMD EPYC)."]}